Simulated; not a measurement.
{"material": "amorphous SiO₂/largely crystalline HfO₂ with an oxide layer of 75% Pa and 25% Eu", "family": "dipole layers between amorphous silica and largely crystalline hafnia", "design": {"dopant": "Pa", "codopant": "Eu", "share": 25}, "added_cations_1e14_per_cm2": {"Eu": 1.81, "Pa": 5.44}, "method": "Learned potentials made this structure. NEP89 quenched the two films, and PET-MAD relaxed them, and then, with every mass set to 25 u, melted the middle of the stack at 5000 K, held it at 3200 K for 4.5 ps, cooled it to 1400 K in 9 ps and then to 100 K, and relaxed it. r²SCAN in VASP at 420 eV (PAW, Γ point, dipole correction) then relaxed it for up to 12 steps, towards 0.12 eV/Å. Atoms tagged 0 stayed where the potentials put them, and those tagged 2 moved as one body. A threshold shift is the vacuum step of a blank, which is the same stack with a layer of HfO₂, less this stack's. The learned potential is poor for open 4f shells, so it melted Y in place of Eu, and only the DFT relaxation tells the two apart. There Eu is trivalent, with its 4f electrons held in the core, so their levels are left out of the gap. Our DFT code has no PAW file of Eu, Gd or Yb with 4f in the core, so VASP calculated these cells. The undoped ones are our DFT code's.", "check_against_measurements": "This method missed its check: for six elements, differences between mean shifts were 0.32 V off, where 0.25 was allowed and predicting no change gives 0.44. That supports a large change's direction, and not its size. The other quantities are unchecked. No measured shift was compared for Eu. No measured shift was compared for Pa.", "limits": "There is no silicon channel, gate metal or fixed charge, and the layer was put at the interface by hand. The potentials have no explicit long-range electrostatics. PET-MAD's energies favour large dipoles more than r²SCAN's do, so it probably exaggerates differences between layers. The slab's free faces can set its gap. The melt's height is fixed by an assumed volume for each oxide, which the added thickness mostly repeats.", "note": "This is one small glass. Its step scatters from glass to glass by 0.6 to 1.2 V, depending on the layer, so only the mean of many is a prediction. A state's shares are of its weight inside VASP's PAW spheres, and another division would give other shares.", "zero_of_the_shifts": "The blank only adds HfO₂ to HfO₂, which should shift nothing, yet its vacuum step lies 0.26 ± 0.05 V from that of the stack with no layer, for an unknown cause. So the zero of these shifts is unsure by about that much, and those from the blank were mostly more negative than the measured ones.", "threshold_shift_of_all_cells_V": {"mean": -0.34, "standard_error": 0.055, "cells": 128, "mean_from_the_stack_with_no_layer": -0.075}, "r2SCAN": {"vacuum_step_hafnia_less_silica_eV": -0.764, "slab_gap_eV": 3.025, "highest_filled_state_shares": {"O": 0.85, "Si": 0.0, "Hf": 0.06, "Eu": 0.03, "Pa": 0.06}, "lowest_empty_state_shares": {"O": 0.01, "Si": 0.0, "Hf": 0.0, "Eu": 0.0, "Pa": 0.98}, "threshold_shift_V": -0.234, "largest_force_left_eV_per_angstrom": 1.113, "dopants": {"Eu": {"effective_coordination_number": 5.52, "oxygen_bond_angstrom": 2.271, "share_of_its_oxygens_on_Si": 0.08, "share_of_its_oxygens_on_Hf": 0.54}, "Pa": {"effective_coordination_number": 5.18, "oxygen_bond_angstrom": 2.161, "share_of_its_oxygens_on_Si": 0.13, "share_of_its_oxygens_on_Hf": 0.68}}, "Si_O_Si_bridges": 45, "oxygens_on_one_Si": 6, "O_O_bonds": 0}, "structure_from_the_learned_potentials": {"cell_angstrom": [10.5, 10.5, 30.0], "elements": "O O Si Si Si Si O Si O O O Si O O O O O O O O Si Si Si Si O O O O O O O Si O O O O O O Si O Si O O O Si Si Si Si O O Si Si Si O O O Si O O O O O O Si Si Si O O O O O O Hf O O O Hf O Hf O O Hf Hf O Hf O O O O Hf O Hf Hf O O O O O O O O O O O O O O O O Hf O O Hf Hf O Hf O O O O Hf Hf Hf O Hf Hf Hf Hf O O O O O O Hf O O O O Hf Hf O O Hf O O Eu Pa O O Eu O Pa Pa O Pa O Pa O O O O O O Pa O O O O O", "tags": "01000011111001110101001001000010001001101101101111101111101100010011000011211122222122212221112211222121211111121222211212121221121122211211212111111111111111111111111111", "positions_angstrom": [[1.488, 1.186, 7.086], [3.692, 1.211, 10.33], [5.208, 3.607, 6.43], [2.001, 6.512, 8.65], [0.108, 1.765, 7.78], [2.524, 10.424, 6.86], [0.252, 3.567, 11.436], [8.419, 0.688, 11.94], [5.661, 3.701, 12.29], [0.538, 5.718, 19.037], [4.115, 0.396, 12.821], [10.142, 4.735, 8.08], [2.964, 9.984, 8.378], [2.304, 9.7, 11.238], [5.297, 9.626, 9.983], [9.505, 7.419, 16.657], [0.076, 7.246, 5.286], [6.23, 4.775, 16.962], [6.92, 10.474, 6.298], [4.018, 9.266, 14.861], [5.449, 0.636, 6.632], [6.545, 5.991, 6.571], [4.749, 5.004, 11.967], [3.738, 6.014, 6.294], [5.057, 3.62, 8.046], [6.726, 3.739, 9.909], [7.717, 6.801, 5.815], [5.443, 2.107, 5.953], [2.614, 6.814, 5.462], [1.752, 9.341, 5.928], [2.109, 7.253, 10.046], [5.653, 4.68, 9.109], [9.348, 0.839, 7.271], [1.266, 7.563, 7.654], [6.747, 7.813, 10.612], [9.539, 5.99, 7.259], [3.376, 6.123, 7.88], [4.079, 7.859, 11.526], [9.627, 4.711, 11.069], [9.103, 8.836, 6.401], [5.021, 9.993, 13.856], [0.526, 1.855, 9.361], [10.342, 3.314, 7.3], [9.891, 1.02, 11.425], [7.023, 3.441, 11.471], [9.23, 7.217, 6.215], [3.007, 0.595, 11.686], [5.645, 7.718, 11.834], [4.634, 5.168, 10.299], [9.301, 4.59, 9.475], [0.513, 2.036, 10.979], [4.172, 0.146, 9.257], [0.292, 6.807, 12.992], [8.271, 4.397, 11.88], [10.242, 6.084, 11.627], [1.672, 7.557, 12.599], [2.518, 8.087, 11.359], [7.96, 9.428, 8.495], [1.836, 1.71, 11.93], [7.788, 10.083, 10.966], [6.523, 4.466, 6.004], [3.907, 4.44, 5.867], [3.986, 0.092, 6.112], [6.939, 9.285, 9.866], [1.427, 7.761, 6.038], [8.323, 10.082, 7.069], [7.432, 1.938, 11.816], [5.71, 6.236, 12.457], [5.176, 6.732, 6.104], [1.083, 5.178, 8.69], [6.45, 5.825, 8.222], [5.37, 0.556, 8.251], [3.903, 8.412, 16.689], [5.731, 0.425, 21.02], [7.447, 4.282, 22.892], [3.89, 8.4, 18.973], [5.633, 9.658, 19.307], [3.277, 2.458, 14.864], [7.448, 8.063, 24.271], [0.452, 6.816, 22.689], [3.947, 4.288, 22.901], [5.698, 5.399, 23.175], [3.946, 8.066, 24.276], [9.201, 8.211, 20.56], [5.698, 0.155, 23.183], [0.447, 4.287, 22.901], [9.197, 1.517, 24.663], [5.701, 5.699, 20.985], [2.196, 1.522, 24.671], [3.947, 2.818, 24.294], [5.698, 1.519, 24.661], [0.434, 7.109, 20.568], [7.409, 7.059, 20.579], [9.139, 1.462, 17.056], [2.198, 9.214, 24.707], [2.197, 3.967, 24.714], [0.413, 3.153, 18.964], [2.322, 7.208, 16.364], [9.194, 3.962, 24.713], [0.45, 9.541, 22.891], [3.94, 1.569, 22.708], [2.124, 2.961, 20.918], [2.196, 6.772, 24.654], [2.128, 0.414, 21.04], [7.446, 1.564, 22.706], [9.258, 5.681, 21.026], [9.505, 4.583, 17.182], [5.686, 8.196, 20.756], [9.75, 7.9, 13.512], [10.496, 2.782, 16.778], [5.395, 7.318, 17.049], [3.935, 6.817, 22.69], [7.479, 1.766, 20.567], [0.449, 8.064, 24.276], [5.699, 9.21, 24.703], [2.197, 0.16, 23.188], [7.447, 9.537, 22.884], [3.543, 2.981, 18.818], [3.788, 5.56, 19.031], [3.946, 9.541, 22.891], [2.162, 9.62, 19.348], [0.447, 2.817, 24.295], [9.2, 4.4, 19.362], [9.198, 6.767, 24.643], [0.365, 1.752, 20.603], [9.197, 5.398, 23.175], [2.197, 5.404, 23.18], [3.986, 6.959, 20.534], [7.359, 8.357, 18.834], [5.7, 3.964, 24.713], [1.726, 4.426, 16.436], [1.696, 1.791, 17.054], [5.696, 6.77, 24.641], [0.449, 1.569, 22.708], [7.447, 2.815, 24.291], [2.193, 5.635, 21.054], [0.273, 2.847, 14.761], [9.196, 9.208, 24.701], [5.602, 2.926, 20.537], [2.144, 4.364, 19.45], [9.199, 0.154, 23.184], [0.648, 5.704, 14.152], [7.446, 6.811, 22.687], [3.854, 1.842, 20.641], [7.334, 0.437, 18.958], [3.893, 0.453, 19.223], [7.348, 6.671, 16.996], [3.612, 1.282, 16.952], [2.178, 8.152, 20.797], [7.287, 7.189, 14.844], [7.078, 0.988, 16.61], [7.62, 5.743, 19.052], [5.658, 4.155, 18.692], [9.19, 9.601, 18.683], [9.138, 0.452, 20.973], [8.07, 8.888, 14.438], [5.287, 10.111, 17.269], [1.981, 3.772, 14.145], [0.546, 8.359, 18.794], [6.202, 0.232, 14.66], [2.533, 9.888, 17.318], [8.63, 0.165, 13.445], [7.622, 3.104, 18.952], [5.952, 8.896, 12.953], [0.581, 6.19, 16.622], [5.418, 2.314, 17.164], [9.202, 2.973, 20.867], [8.2, 9.564, 16.548], [3.348, 4.832, 12.738], [0.418, 0.37, 19.079]]}, "structure_after_r2SCAN": {"cell_angstrom": [10.5, 10.5, 30.0], "elements": "O O Si Si Si Si O Si O O O Si O O O O O O O O Si Si Si Si O O O O O O O Si O O O O O O Si O Si O O O Si Si Si Si O O Si Si Si O O O Si O O O O O O Si Si Si O O O O O O Hf O O O Hf O Hf O O Hf Hf O Hf O O O O Hf O Hf Hf O O O O O O O O O O O O O O O O Hf O O Hf Hf O Hf O O O O Hf Hf Hf O Hf Hf Hf Hf O O O O O O Hf O O O O Hf Hf O O Hf O O Eu Pa O O Eu O Pa Pa O Pa O Pa O O O O O O Pa O O O O O", "tags": "01000011111001110101001001000010001001101101101111101111101100010011000011211122222122212221112211222121211111121222211212121221121122211211212111111111111111111111111111", "positions_angstrom": [[1.488, 1.186, 7.086], [3.61, 1.177, 10.325], [5.208, 3.607, 6.43], [2.001, 6.512, 8.65], [0.108, 1.765, 7.78], [2.524, 10.424, 6.86], [0.326, 3.699, 11.349], [8.284, 0.668, 11.95], [5.609, 3.72, 12.305], [-0.297, 5.296, 18.781], [3.934, 0.363, 12.818], [10.142, 4.735, 8.08], [2.964, 9.984, 8.378], [2.134, 9.69, 11.218], [5.314, 9.671, 10.008], [8.679, 7.33, 16.56], [0.076, 7.246, 5.286], [5.538, 4.089, 16.558], [6.92, 10.474, 6.298], [3.704, 8.915, 14.53], [5.449, 0.636, 6.632], [6.545, 5.991, 6.571], [4.665, 4.981, 11.917], [3.738, 6.014, 6.294], [5.057, 3.62, 8.046], [6.701, 3.736, 9.927], [7.717, 6.801, 5.815], [5.443, 2.107, 5.953], [2.614, 6.814, 5.462], [1.752, 9.341, 5.928], [2.001, 7.226, 10.056], [5.653, 4.68, 9.109], [9.348, 0.839, 7.271], [1.266, 7.563, 7.654], [6.662, 7.768, 10.51], [9.539, 5.99, 7.259], [3.376, 6.123, 7.88], [3.954, 7.894, 11.452], [9.556, 4.708, 11.049], [9.103, 8.836, 6.401], [4.778, 9.811, 13.744], [0.454, 1.82, 9.378], [10.342, 3.314, 7.3], [9.688, 1.292, 11.509], [6.942, 3.343, 11.477], [9.23, 7.217, 6.215], [2.862, 0.578, 11.655], [5.531, 7.711, 11.711], [4.581, 5.142, 10.254], [9.259, 4.594, 9.45], [0.43, 2.114, 10.982], [4.172, 0.146, 9.257], [0.095, 6.823, 12.977], [8.283, 4.169, 11.891], [9.958, 6.168, 11.609], [1.5, 7.526, 12.57], [2.38, 8.082, 11.355], [7.96, 9.428, 8.495], [1.728, 1.712, 11.91], [7.871, 9.992, 10.939], [6.523, 4.466, 6.004], [3.907, 4.44, 5.867], [3.986, 0.092, 6.112], [6.944, 9.264, 9.852], [1.427, 7.761, 6.038], [8.323, 10.082, 7.069], [7.135, 1.782, 11.781], [5.58, 6.248, 12.375], [5.176, 6.732, 6.104], [1.083, 5.178, 8.69], [6.45, 5.825, 8.222], [5.37, 0.556, 8.251], [3.397, 8.058, 16.348], [4.9, -0.008, 20.709], [6.608, 3.818, 22.54], [3.162, 7.966, 18.616], [4.868, 9.25, 19.032], [2.913, 2.414, 14.838], [6.608, 7.599, 23.919], [-0.387, 6.352, 22.337], [3.108, 3.824, 22.549], [4.859, 4.934, 22.823], [3.106, 7.602, 23.924], [8.432, 7.694, 20.236], [4.858, -0.31, 22.831], [-0.392, 3.823, 22.549], [8.358, 1.053, 24.312], [4.889, 5.244, 20.614], [1.357, 1.058, 24.319], [3.108, 2.354, 23.943], [4.858, 1.055, 24.309], [-0.286, 6.633, 20.291], [6.567, 6.567, 20.231], [8.43, 1.761, 16.248], [1.358, 8.75, 24.356], [1.358, 3.502, 24.362], [-0.42, 2.768, 18.588], [1.665, 7.032, 16.056], [8.354, 3.498, 24.361], [-0.389, 9.077, 22.539], [3.1, 1.104, 22.356], [1.256, 2.524, 20.554], [1.357, 6.307, 24.302], [1.305, -0.021, 20.691], [6.607, 1.1, 22.354], [8.384, 5.203, 20.673], [8.799, 4.54, 16.8], [4.875, 7.748, 20.461], [9.615, 7.884, 13.676], [9.991, 2.799, 16.321], [4.699, 6.71, 16.614], [3.096, 6.353, 22.338], [6.659, 1.365, 20.261], [-0.39, 7.6, 23.924], [4.86, 8.746, 24.351], [1.358, -0.304, 22.837], [6.608, 9.073, 22.533], [2.731, 2.597, 18.556], [2.967, 5.169, 18.728], [3.106, 9.077, 22.539], [1.411, 9.196, 18.989], [-0.392, 2.353, 23.944], [8.378, 3.971, 19.005], [8.359, 6.303, 24.291], [-0.448, 1.297, 20.236], [8.358, 4.934, 22.823], [1.358, 4.94, 22.828], [3.18, 6.551, 20.205], [6.524, 7.93, 18.566], [4.861, 3.5, 24.362], [1.1, 4.352, 16.534], [0.954, 1.476, 16.705], [4.856, 6.306, 24.29], [-0.39, 1.105, 22.356], [6.608, 2.351, 23.94], [1.353, 5.202, 20.714], [0.086, 2.928, 14.37], [8.357, 8.743, 24.349], [4.804, 2.475, 20.199], [1.317, 3.934, 19.078], [8.36, -0.31, 22.832], [0.4, 5.634, 14.055], [6.606, 6.346, 22.335], [3.025, 1.437, 20.325], [6.587, 0.015, 18.727], [3.082, 0.03, 18.925], [6.7, 5.961, 16.403], [2.848, 0.901, 16.713], [1.428, 7.741, 20.473], [6.882, 7.204, 14.534], [6.452, 1.01, 16.593], [6.741, 5.273, 18.671], [4.829, 3.808, 18.397], [8.396, 9.03, 18.488], [8.347, -0.011, 20.655], [7.849, 8.868, 14.492], [4.559, 9.677, 17.028], [1.82, 3.88, 14.097], [-0.098, 7.813, 18.458], [5.898, -0.004, 14.66], [1.84, 9.509, 16.974], [8.452, 0.082, 13.432], [6.815, 2.661, 18.601], [5.839, 8.911, 12.792], [-0.073, 6.199, 16.602], [4.569, 1.904, 17.246], [8.403, 2.521, 20.494], [7.841, 9.669, 16.535], [3.24, 4.802, 12.643], [-0.378, -0.112, 18.721]]}, "run_times": ["melt and quench of 2 cells with the learned potential PET-MAD, 64 runs (170 atoms): 2,748 to 5,863 s each on 4 vCPUs (AMD EPYC, Intel Xeon).", "r²SCAN relaxation in VASP, 128 runs (170 atoms): 1,240 to 6,112 s each on 16 vCPUs (AMD EPYC, Intel Xeon).", "HSE06 single point in VASP, 4 runs (170 atoms): 1,778 to 3,280 s each on 16 vCPUs (AMD EPYC)."]}